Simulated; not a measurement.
{"formula": "MnTiTe4", "space_group": "P2/m", "property": "relaxed structure and formation energy", "method": {"name": "r²SCAN+rVV10", "program": "dft", "known_error": "On layered crystals in our tests, it missed measured formation enthalpies by 0.08 eV per atom and volumes by 1.9% on average. Its competing phases and elements may have used any of our builds. Put on one zero, their energies agreed within 0.13 meV per atom in nine of ten, but about one magnetic run in fifty ended in another state."}, "notes": ["A learned potential took the relaxation's first steps, and DFT finished it. No distortion of lower symmetry was looked for, except any that an order of spins or orbitals brings, so the crystal may be unstable against one.", "The values with spin–orbit coupling rest on a further run, with no atom moved and the spins started along c. All the others leave it out.", "The hull is built from a list of measured and predicted phases of these elements, in the same method. Most of those were relaxed by a learned potential and then loosely by DFT, which in a few left the potential's cell as it was.", "In our tests the cohesive energies of 22 transition metals missed by 0.4 eV per atom on average, and a compound carries its elements' errors in proportion.", "The states at the Fermi level are averaged over about 0.1 eV.", "A label such as Te1 counts that element's sites, in the structure's order.", "The formation energy is relative to antiferromagnetic δ-Mn (lower in r²SCAN+rVV10 than its usual form), ω-Ti (lower in r²SCAN+rVV10 than its usual form) and trigonal Te.", "r²SCAN+rVV10 can give a metal moments that are too large, or that the real one lacks, and can choose the wrong order."], "values": {"formation_energy_eV_per_atom": -0.588, "energy_above_hull_meV_per_atom": 32, "cohesive_energy_eV_per_atom": 3.65, "band_gap_eV": 0.0, "states_at_fermi_level_per_eV_per_atom": 0.43, "unenhanced_sommerfeld_coefficient_mJ_per_K2_per_mol_of_atoms": 1.0, "density_g_per_cm3": 6.13, "volume_Å3_per_atom": 27.68, "magnetic_order": "ferromagnetic", "kind_of_order_is_decided_in_this_method": true, "net_moment_μB_per_formula_unit": 3.3, "formation_energy_with_spin_orbit_eV_per_atom": -0.589, "band_gap_with_spin_orbit_eV": 0.0, "states_at_fermi_level_with_spin_orbit_per_eV_per_atom": 0.42, "dimensions_of_bonding": 2, "is_polar": false, "nearest_neighbours_Å": {"Mn–Te": 2.73, "Ti–Te": 2.75}, "neighbours": {"Mn": "6 Te at 2.73 Å [MnTe₆ octahedron, angles 87 to 93°]", "Ti": "6 Te (2 at 2.75 and 4 at 2.76 Å) [TiTe₆ octahedron, angles 87 to 93°]", "Te1": "1 Mn at 2.73 Å and 2 Ti at 2.76 Å", "Te2": "2 Mn at 2.73 Å and 1 Ti at 2.75 Å"}, "shortest_distances_of_other_pairs_Å": {"Mn–Ti": 3.78, "Mn–Mn": 3.8, "Ti–Ti": 3.8}, "lowest_mixture_of_other_formulas": [{"formula": "MnTe2", "space_group": "P-3m1", "share_of_atoms": 0.5, "formation_energy_eV_per_atom": -0.41, "structure_is_by_analogy": true}, {"formula": "TiTe2", "space_group": "P-3m1", "share_of_atoms": 0.5, "formation_energy_eV_per_atom": -0.831}], "energy_above_that_mixture_meV_per_atom": 32}, "structure": {"cell": {"a": 6.547, "b": 3.799, "c": 7.017, "beta": 107.89}, "sites": [["Mn", "1a", 0, 0, 0], ["Ti", "1e", 0.5, 0.5, 0], ["Te", "2m", 0.2482, 0, 0.7499], ["Te", "2n", 0.2445, 0.5, 0.246]], "relaxed_in": "r²SCAN+rVV10", "before_relaxation": {"source": "a calculated one from the Alexandria database", "space_group": "P2/m", "cell": {"a": 6.415, "b": 3.736, "c": 7.471, "beta": 105.61}, "sites": [["Mn", "1a", 0, 0, 0], ["Ti", "1e", 0.5, 0.5, 0], ["Te", "2m", 0.2521, 0, 0.7608], ["Te", "2n", 0.2294, 0.5, 0.2317]]}}, "notes_on_the_results": {"notes": ["Through its 6 Te, Mn shares edges with 2 Mn and 4 Ti. Through its 6 Te, Ti shares edges with 4 Mn and 2 Ti.", "The strongest bonds, judged by their lengths, form layers, and the shortest contact between those is Te–Te at 3.98 Å.", "Another structure of this formula, one built by analogy with a form of TiTaTe₄, in space group P-3m1, lies 19 meV per atom below the crystal. That structure has a formation energy of −0.607 eV per atom and 27.1 Å³ per atom, and is listed with 6 atoms in its primitive cell. On its own mesh of k-points, that structure's gap is zero in r²SCAN+rVV10 (a full calculation may find another magnetic order, and a gap that differs by about 1 eV).", "The MnTe₂ in the mixture lies 5 meV per atom below a measured form, which is in space group Pa-3 (COD 1011352)."]}, "run_times": {"relaxation_and_ground_state": ["The learned potential PET-OMat, first guess at the structure, which DFT may not use (6 atoms): 10 s on 4 vCPUs (AMD EPYC).", "r²SCAN+rVV10 single point (6 atoms, 48 k-points, spin-polarised): 11 s on 4 vCPUs (Intel Xeon).", "r²SCAN+rVV10 single point, 20 runs (spin-polarised, light settings): from 6 s (6 atoms, 200 k-points) to 19 s (24 atoms, 60 k-points) on 16 vCPUs (AMD EPYC), summing to 3.0 min.", "r²SCAN+rVV10 relaxation, 9 runs (spin-polarised): from 18 s (6 atoms, 210 k-points, 8 steps) to 75 s (24 atoms, 140 k-points, 5 steps) on 16 vCPUs (AMD EPYC), summing to 5.1 min.", "r²SCAN+rVV10 single point with band energies (6 atoms, 560 k-points, bands at 384 k-points, spin-polarised): 19 s on 16 vCPUs (AMD EPYC).", "r²SCAN+rVV10 single point with density of states (6 atoms, 128 k-points, 1,024-point k-mesh for the density of states, spin-polarised): 12 s on 16 vCPUs (AMD EPYC).", "r²SCAN+rVV10+SOC single point with density of states (6 atoms, 128 k-points, 1,024-point k-mesh for the density of states): 39 s on 16 vCPUs (AMD EPYC).", "Together these used 2.5 vCPU-hours."]}}